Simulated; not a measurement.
{"film": "amorphous In–Si oxide (In:Si = 14:1)", "atoms_in_a_cell": {"In": 56, "Si": 4, "O": 92}, "method": "Plane-wave PAW calculations in our DFT code, on periodic amorphous cells of 52 to 72 metal atoms, which a learned potential quenched and r²SCAN relaxed. The other methods are single points there, and the nuclei are at rest. DD-PBE0 has 1/ε∞ of exact exchange, and HISS is a double range-separated hybrid. DD-RSH-CAM has Thomas and Fermi's range here, counting any filled outer d shells, which isn't fitted to ε(q) as the published method's is. In the gaps that share is 0.252 and that range 1.27 Å⁻¹, while for ε∞ DD-PBE0's share is 1.11 over r²SCAN's ε∞ of the cell. The structures are from the one k-point (¼, ¼, ¼), and the levels and masses from a 2×2×2 mesh that includes Γ. Permittivities are by perturbation theory, with the field on a shifted 2×2×2 mesh in r²SCAN, and at that one k-point in DD-PBE0, which lowered a hybrid's ε∞ by 1% in a cell of InGaZnO₄. The middle of the smooth cutoff is at 540 eV, or 510 in the hybrids and 570 in TASK, and the ageing's trials were at 330.", "film's_making": "The film is modelled by 6 cubic and periodic cells of 152 atoms, with no surface and no hydrogen of their own. They're fully oxidised (In at +3, Si at +4), so no cation dopes them, and they have no carriers. A learned potential cooled each from a melt, at 30 K/ps from 1,900 to 700 K, at no pressure. Its cations began mixed at random, and cells so small can't show whether they would separate. 1 more of this film's cells was dropped for beginning to crystallise. r²SCAN relaxed the cells to zero pressure, though a cube keeps a shear stress, mostly of 1 to 2 GPa, and aged them: it put a vacancy (neutral, and +2) or a proton at each O, or a hydride beside each metal atom, relaxed, undid that and relaxed again, and kept forms that were over 0.04 eV lower with no O–O or metal–metal bond. A wider search can still find lower ones. A sputtered or ALD film isn't made so, and its structure may differ.", "definitions": "The gap is from the highest filled level to the lowest empty one. The former is a localised tail state, so it isn't a Tauc gap. An edge's zero is the electrostatic potential within 0.5 Å of the O nuclei, less the free atom's, as a mean. It depends on the PAW datasets, so only changes between films in one method mean anything. Those aren't band offsets, since the zero moves with O's neighbours, as a core level does. The mass is the mean of three at the conduction band's minimum, with no carriers. The ions' part is harmonic and at fixed strain, and one soft mode can raise it greatly, so a film's is its cells' median. A metal atom is bonded to each O within 2.65 Å for In and 2.15 Å for Si. The number of atoms that a state is spread over is the inverse of the sum of their shares' squares. Bragg strength is the mean of the three largest |⟨exp(ik·r)⟩|², and crystal-like atoms are counted by Steinhardt's q₆, each for the more ordered of the cations and the anions. A cell that passed 0.35 or 25% was dropped.", "known_errors": "The following tests are of the same methods in amorphous In–Ga–Zn oxides, and not in this film. In one cell of InGaZnO₄, Γ alone gave gaps within 0.05 eV (1.1%) of this mesh's in r²SCAN, TASK, HSE06, PBE0, DD-RSH-CAM and G₀W₀, and finer meshes raised r²SCAN's ε∞ by 0.4%. G₀W₀'s gap there, at Γ, was 21% wider from HSE06 than from r²SCAN. Before any ageing, eight cells of InGaZnO₄ that were three times as large had mean gaps at Γ 11 ± 4% narrower in r²SCAN and 7 ± 2% in HSE06 than eight of 168 atoms (with standard errors). So the gap isn't converged in size, probably since a larger cell holds a deeper tail state. In r²SCAN those cells were 1.3 ± 0.8% denser, and their mean bonds 0.1 to 0.2% longer. For ten cells drawn at random across the films, r²SCAN in VASP (at 600 eV, with its own PAW datasets) gave gaps at Γ 1.2 to 2.7% narrower than our DFT code's, and pressures of 0.8 to 1.1 GPa, which our DFT code's stiffnesses turn into 0.8 to 1.2% more volume. With harder datasets, at 750 eV and Γ alone, one of them had −0.6 GPa.", "lab_check": "Measured amorphous oxides with Sn, Si or Mg were compared with the nearest of our films, or with a mean of two. Films with W, Al, Hf or any other added cation weren't checked, nor were any masses, edges or permittivities. Four densities, of In–Si and In–Sn oxides, were 7.2% off in r²SCAN (root mean square), and their changes by 60% of the measured ones, which misses our bars of 5 and 50%. In–Si's three were 5 to 9% too high and In–Sn's 4% too low, but they were measured in different ways. With no bar set, ours were 16 and 21% denser than an ALD Sn–Zn oxide and SnO₂ from solution. The peaks of nine In–O, Sn–O and Zn–O bond lengths were 0.8% off (root mean square), within our bar of 2%. Against six measured gaps of oxides with Sn or Mg, HSE06's were 17 to 45% too narrow (31% on average), which misses our bar of 15%, r²SCAN's 63% and TASK's 36%, while DD-RSH-CAM's were on average 18% too wide. HISS's and DD-PBE0's were 12 and 15% off, either way (root mean squares). No method gave the changes from film to film better than guessing none, though the papers' ways of reading a gap differ by about as much as their films do. A measured gap is an extrapolated onset, which leaves out the tail states that set these.", "cell": 4, "structure_in_r²SCAN": {"cube's_side_Å": 12.577, "positions_Å": ["In 8.813 10.166 12.133", "In 5.177 3.222 5.045", "In 2.226 9.264 9.207", "In 1.090 6.740 0.879", "In 10.553 11.779 6.694", "In 10.578 4.998 5.526", "In 2.684 2.346 2.492", "In 4.137 4.201 8.635", "In 5.959 1.563 2.364", "In 5.335 9.630 10.351", "In 1.167 4.902 3.698", "In 7.551 4.550 6.697", "In 1.229 11.720 11.812", "In 8.482 1.351 5.095", "In 11.228 2.016 2.950", "In 6.014 9.949 1.657", "In 9.678 6.159 8.689", "In 4.207 6.544 11.184", "In 6.000 7.309 7.960", "In 2.982 8.457 3.620", "In 11.226 7.236 11.171", "In 8.772 7.652 5.820", "In 11.799 9.443 0.886", "In 3.173 9.059 0.319", "In 3.103 1.355 7.033", "In 1.083 5.353 9.750", "In 10.846 10.675 3.902", "In 6.846 0.994 7.859", "In 10.979 0.428 0.011", "In 0.234 3.557 0.194", "In 10.738 5.510 1.778", "In 8.857 8.472 2.448", "In 0.462 1.555 9.624", "In 9.043 2.824 0.700", "In 10.779 2.385 6.992", "In 7.821 4.915 3.050", "In 2.670 7.048 6.705", "In 4.712 10.784 7.267", "In 7.977 10.410 8.483", "In 9.559 0.623 9.628", "In 0.762 0.979 4.933", "In 12.220 7.818 4.105", "In 7.272 10.665 5.205", "In 3.861 0.371 9.819", "In 7.490 7.484 11.441", "In 3.662 2.844 11.901", "In 3.864 12.025 4.078", "In 4.254 5.551 1.998", "In 11.675 10.279 9.790", "In 1.057 11.370 2.493", "In 12.239 8.009 7.539", "In 8.448 11.952 2.339", "In 10.660 3.724 10.479", "In 7.287 0.325 11.631", "In 4.178 12.241 0.407", "In 1.384 10.351 6.129", "Si 5.562 6.619 4.801", "Si 1.225 3.982 6.662", "Si 7.326 3.744 9.719", "Si 6.382 4.670 12.561", "O 11.342 7.356 0.860", "O 0.962 10.007 10.732", "O 8.565 5.540 4.992", "O 5.313 12.567 11.277", "O 10.752 4.345 12.520", "O 11.112 8.261 9.242", "O 7.540 2.165 9.470", "O 11.695 5.777 3.971", "O 12.136 12.556 10.709", "O 6.547 7.718 5.485", "O 7.008 2.465 6.194", "O 3.188 4.958 10.439", "O 6.530 3.344 3.404", "O 7.719 8.643 0.638", "O 6.001 9.398 8.237", "O 3.998 7.155 4.939", "O 11.047 2.065 9.058", "O 5.109 10.786 5.206", "O 9.886 10.302 1.861", "O 4.333 8.742 2.126", "O 4.234 1.649 1.116", "O 4.262 3.059 6.896", "O 7.273 0.476 3.659", "O 1.419 7.168 8.481", "O 0.908 8.120 5.764", "O 0.272 5.017 1.712", "O 9.180 0.896 7.179", "O 7.246 1.681 0.637", "O 3.243 6.665 0.564", "O 2.046 0.760 8.710", "O 9.391 12.078 11.539", "O 7.379 11.376 0.647", "O 5.854 6.250 3.216", "O 1.805 4.105 8.177", "O 8.771 4.443 9.785", "O 11.831 10.422 5.743", "O 7.621 12.264 9.535", "O 6.981 11.682 6.983", "O 2.493 11.098 0.866", "O 2.392 12.304 5.864", "O 8.584 9.576 6.599", "O 12.030 0.719 6.593", "O 9.244 6.869 10.709", "O 3.068 9.285 7.118", "O 10.236 2.473 4.864", "O 12.023 12.518 3.580", "O 6.395 4.401 8.543", "O 10.133 11.253 8.706", "O 2.614 0.655 11.558", "O 5.081 11.824 2.296", "O 7.927 6.610 7.603", "O 4.222 6.274 7.889", "O 9.559 4.176 7.199", "O 9.781 2.015 11.448", "O 9.797 3.709 2.490", "O 2.289 10.338 4.062", "O 3.835 10.798 9.356", "O 2.139 0.435 3.182", "O 1.692 2.549 6.047", "O 3.419 8.442 10.803", "O 0.365 3.359 10.675", "O 1.744 5.251 5.771", "O 9.758 0.903 1.778", "O 4.960 10.062 12.378", "O 7.580 9.554 10.497", "O 9.283 11.782 4.815", "O 2.229 3.384 0.669", "O 1.223 8.769 0.808", "O 1.516 7.029 3.135", "O 12.177 3.992 6.593", "O 8.968 6.465 2.320", "O 4.377 1.603 3.999", "O 6.051 6.267 12.435", "O 4.989 4.132 0.614", "O 10.624 6.862 6.731", "O 4.783 0.334 7.846", "O 3.222 4.293 3.292", "O 6.519 3.987 11.111", "O 12.339 11.499 0.760", "O 12.163 1.809 1.019", "O 12.386 9.598 2.962", "O 5.849 7.406 10.101", "O 0.617 2.786 3.568", "O 0.558 6.394 11.466", "O 0.501 9.961 8.072", "O 10.092 8.492 4.221", "O 7.691 4.476 0.877", "O 5.758 5.210 5.632", "O 7.484 9.954 3.231", "O 10.750 9.454 11.631", "O 4.232 2.492 9.966", "O 11.450 5.453 9.541"], "greatest_shear_stress_from_being_held_cubic_GPa": 0.8}, "network_in_r²SCAN": {"percent_of_atoms_by_their_number_of_bonds": {"In": {"4": 5, "5": 25, "6": 66, "7": 4}, "Si": {"4": 100}, "O": {"2": 1, "3": 38, "4": 58, "5": 3}}, "bonds'_quartiles_Å": {"In–O": [2.116, 2.168, 2.242], "Si–O": [1.619, 1.627, 1.636]}, "percent_of_linked_polyhedra_that_share": {"a corner": 67, "an edge": 33, "a face": 1}, "radius_of_a_cell's_widest_void_to_the_nuclei_Å": 2.3, "Bragg_strength": 0.2, "percent_of_crystal-like_atoms": 5, "mean_Bader_charges_e": {"In": 1.94, "Si": 3.32, "O": -1.33}}, "edge_states_in_HSE06": {"highest_filled": {"atoms_that_it_is_spread_over": 17, "percent_on": {"In": 6, "Si": 0, "O": 94}}, "lowest_empty": {"atoms_that_it_is_spread_over": 138, "percent_on": {"In": 46, "Si": 1, "O": 53}}}, "warnings_on_these_values": ["permittivities: soft_polar_mode", "DD-PBE0's ε∞: coarse_field_mesh"], "values": {"gap, in eV": {"r²SCAN": 1.28, "TASK": 2.21, "HSE06": 2.23, "HISS": 3.17, "DD-PBE0": 2.94, "DD-RSH-CAM": 3.63}, "valence edge against a reference at the O atoms, in eV": {"r²SCAN": -10.52, "TASK": -11.09, "HSE06": -11.23, "HISS": -12.27, "DD-PBE0": -11.66, "DD-RSH-CAM": -12.38}, "conduction edge against a reference at the O atoms, in eV": {"r²SCAN": -9.24, "TASK": -8.88, "HSE06": -9.0, "HISS": -9.09, "DD-PBE0": -8.72, "DD-RSH-CAM": -8.74}, "electron's effective mass, in m₀": {"r²SCAN": 0.205, "TASK": 0.253, "HSE06": 0.225}, "optical permittivity ε∞": {"r²SCAN": 4.38, "DD-PBE0": 3.97}, "ions' part of the static permittivity": {"r²SCAN": 13.1}, "density, in g/cm³": {"r²SCAN": 6.69}, "mean In–O bond, in Å": {"r²SCAN": 2.193}, "mean Si–O bond, in Å": {"r²SCAN": 1.628}, "mean number of bonds of In": {"r²SCAN": 5.68}, "mean number of bonds of Si": {"r²SCAN": 4.0}, "mean number of bonds of O": {"r²SCAN": 3.63}}, "ageing_in_r²SCAN": {"trials": 1235, "distinct_lower_forms_found,_summed_over_their_rounds": 16, "lower_forms_taken": 4, "each_cell's_fall_in_energy_eV": [1.22], "like_trials_afterwards_at_random_sites": 24, "falls_of_over_0.04_eV_in_those": []}, "note_on_the_runs": "A run of the ageing, or of its test, holds up to about 50 relaxations, of which only the longest gives the steps and atoms below. A figure in a warning there is one run's.", "run_times": ["anneals by molecular dynamics, and relaxations with a learned potential, and not DFT, 3 runs (152 atoms): 90 to 925 s each on one shared H100.", "r²SCAN relaxation of the atoms and the volume, in our DFT code, 4 runs (152 atoms): 34 to 54 s each on 16 vCPUs (AMD EPYC).", "rough r²SCAN relaxations that age the cell, in our DFT code, 413 runs (151 to 153 atoms): 123 to 1,346 s each on 8 vCPUs (AMD EPYC, Intel Xeon).", "r²SCAN relaxations of the ageing's lower forms, in our DFT code, 3 runs (152 atoms): 72 to 214 s each on 16 vCPUs (AMD EPYC).", "permittivities by perturbation theory, in r²SCAN and then DD-PBE0, in our DFT code (152 atoms): 69 s on one H100.", "single points in r²SCAN, TASK, HSE06, HISS, DD-PBE0, DD-RSH-CAM, with the search for lower states, in our DFT code (152 atoms): 4,328 s on 32 vCPUs (Intel Xeon).", "effective masses by perturbation theory, in r²SCAN, TASK and HSE06, in our DFT code (152 atoms): 646 s on 32 vCPUs (Intel Xeon).", "r²SCAN relaxations that test the cell's ageing, in our DFT code (151 atoms): 2,083 s on 16 vCPUs (Intel Xeon)."]}